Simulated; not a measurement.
{"formula": "La3Cu3Al8", "space_group": "Immm", "property": "plasma frequency and Fermi velocity", "method": {"name": "r²SCAN", "program": "The DFT code and BoltzTraP2 26.3.1", "known_error": "In our tests on 28 metals, its plasma frequencies missed the measured ones by 13% in the median and were mostly too high, most of all in the magnets Fe and FeSn, at 1.7 and 2.6 times the measured."}, "notes": ["BoltzTraP2 interpolated the bands from 2392 irreducible k-points. The sums over the Fermi surface are at 300 K, without spin–orbit coupling. The plasma frequency is Drude's, unscreened. All electrons are taken to have one mean free path λ, which isn't calculated. Correlations that make electrons heavier are left out."], "values": {"plasma_frequency_eV": 2.81, "rms_fermi_velocity_1e5_m_per_s": 3.73, "resistivity_times_mean_free_path_1e-16_ohm_m2": 25.0, "lowest_plasma_frequency_eV": 2.15, "highest_plasma_frequency_eV": 3.28, "resistivity_times_mean_free_path_along_best_axis_1e-16_ohm_m2": 18.2, "resistivity_times_mean_free_path_along_worst_axis_1e-16_ohm_m2": 42.4}, "structure": {"cell": {"a": 4.418, "b": 10.044, "c": 12.563}, "sites": [["La", "2a", 0, 0, 0], ["La", "4i", 0, 0, 0.3135], ["Cu", "2d", 0.5, 0, 0.5], ["Cu", "4h", 0, 0.2243, 0.5], ["Al", "8l", 0, 0.2863, 0.1158], ["Al", "8l", 0, 0.3608, 0.3363]], "relaxed_in": "r²SCAN", "starting_structure": "a calculated one from the Alexandria database"}, "ground_state": {"method": "r²SCAN", "program": "dft", "energy_above_hull_meV_per_atom": 114, "magnetic_order": "none"}, "notes_on_the_results": {"notes": ["The plasma frequency is 3.28 eV along b, 2.90 along a and 2.15 along c, with a root mean square of 2.81. On their own k-mesh, these sums have 0.43 states per eV and atom at the Fermi level.", "The resistivity times λ is 18.2 × 10⁻¹⁶ Ω m² along b, 24.3 along a and 42.4 along c, with a harmonic mean of 25.0."]}, "run_times": {"this_property": ["r²SCAN single point with band energies, 10 runs (14 atoms, 160 k-points): from 12 s (bands at 350 k-points) to 68 s (bands at 1,196 k-points) on 16 vCPUs, summing to 5.5 min.", "BoltzTraP2, band interpolation and Boltzmann transport, 5 runs (14 atoms, 7 bands): from 3 s (54 irreducible k-points) to 41 s (2,392 irreducible k-points) on 4 vCPUs (AMD EPYC), summing to 55 s.", "Together these used 91 vCPU-minutes."]}}